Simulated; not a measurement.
{"formula": "C12H8Cl2CuN4", "space_group": "P2_1/c", "property": "relaxed structure and formation energy", "method": {"name": "r²SCAN+rVV10", "program": "dft", "known_error": "On molecular and organic crystals with hydrogen in our tests, none with a Hubbard U, it put 14 formation energies 0.1 eV per atom below their measured enthalpies, and made volumes 5% too small, on average. Its competing phases and elements may have used any of our builds. Put on one zero, their energies agreed within 0.13 meV per atom in nine of ten, but about one magnetic run in fifty ended in another state."}, "notes": ["The hull is built from a list of measured and predicted phases of these elements, in the same method. Most of those were relaxed by a learned potential and then loosely by DFT, which in a few left the potential's cell as it was.", "In our tests the cohesive energies of 22 transition metals missed by 0.4 eV per atom on average, and a compound carries its elements' errors in proportion.", "The formation energy leaves out zero-point energy, which matters with so much hydrogen.", "An organic compound can lie far above the hull and still keep, since its bonds change only over high barriers.", "The groups are judged by their atoms' distances, and leave out bonds to metals.", "A label such as C1 counts that element's sites, in the structure's order.", "The formation energy is relative to fcc Cu, graphite, N₂ molecules, H₂ molecules and Cl₂ molecules.", "Our list of phases has no other structure of this formula, so none was compared.", "r²SCAN binds monovalent Cu in halides too weakly against divalent Cu and the metal, by 0.3 to 0.5 eV for each Cu atom in our tests against measurement. So it makes the real CuCl, CuBr and CuI unstable, and halides with less Cu too stable.", "Its gap is called direct or indirect in the zone of the magnetic cell, which is twice as large as the crystal's primitive cell and folds its bands.", "Without a U, the gap in r²SCAN+rVV10 of a compound with moments on an open d shell can be several times too narrow.", "r²SCAN+rVV10 can choose the wrong magnetic order, or give one to a crystal that really has none."], "structure": {"cell": {"a": 3.659, "b": 13.308, "c": 12.729, "beta": 96.04}, "sites": [["Cu", "2a", 0, 0, 0], ["C", "4e", 0.0265, 0.163, 0.3693], ["C", "4e", 0.1125, 0.7406, 0.1956], ["C", "4e", 0.1233, 0.6624, 0.6562], ["C", "4e", 0.1144, 0.2149, 0.0098], ["C", "4e", 0.1438, 0.1863, 0.4746], ["C", "4e", 0.3007, 0.114, 0.5484], ["N", "4e", 0.012, 0.6412, 0.5548], ["N", "4e", 0.4391, 0.0589, 0.6105], ["H", "4e", 0.0441, 0.087, 0.3396], ["H", "4e", 0.2119, 0.7254, 0.2771], ["H", "4e", 0.2006, 0.1939, 0.0907], ["H", "4e", 0.2229, 0.5996, 0.7053], ["Cl", "4e", 0.3453, 0.545, 0.3677]], "relaxed_in": "r²SCAN+rVV10", "before_relaxation": {"source": "a measured one from the Crystallography Open Database", "space_group": "P2_1/c", "cell": {"a": 3.756, "b": 13.465, "c": 13.044, "beta": 97.35}, "sites": [["Cu", "2a", 0, 0, 0], ["C", "4e", 0.0323, 0.1648, 0.3729], ["C", "4e", 0.1022, 0.7399, 0.1958], ["C", "4e", 0.1192, 0.6624, 0.6619], ["C", "4e", 0.1266, 0.2109, 0.0048], ["C", "4e", 0.1478, 0.1908, 0.4742], ["C", "4e", 0.287, 0.1178, 0.5478], ["N", "4e", 0.0044, 0.6406, 0.5627], ["N", "4e", 0.3996, 0.0598, 0.6087], ["H", "4e", 0.0452, 0.0942, 0.3502], ["H", "4e", 0.1871, 0.724, 0.2685], ["H", "4e", 0.2094, 0.1928, 0.0765], ["H", "4e", 0.2189, 0.6096, 0.7113], ["Cl", "4e", 0.3269, 0.547, 0.3698]]}}, "values": {"formation_energy_eV_per_atom": -0.008, "energy_above_hull_meV_per_atom": 309, "cohesive_energy_eV_per_atom": 5.09, "band_gap_eV": 1.54, "gap_is_direct": true, "least_direct_gap_eV": 1.54, "density_g_per_cm3": 1.85, "volume_Å3_per_atom": 11.42, "magnetic_order": "antiferromagnetic", "kind_of_order_is_decided_in_this_method": true, "net_moment_μB_per_formula_unit": 0.0, "covalent_groups_of_non_metals_per_formula_unit": {"C6H4N2": 2}, "dimensions_of_bonding": 1, "is_polar": false, "nearest_neighbours_Å": {"C–H": 1.08, "C–N": 1.16, "C–C": 1.39, "Cu–N": 2.0, "Cu–Cl": 2.29}, "neighbours": {"Cu": "2 N at 2.00 Å (180° apart) and 4 Cl (2 at 2.29 and 2 at 2.84 Å) [CuN₂Cl₄ octahedron, uneven bonds]", "C1 and C2": "1 H at 1.08 Å and 2 C at 1.39 to 1.40 Å (C–C–C 118 to 120°)", "C3 and C4": "1 H at 1.08 Å, 1 N at 1.33 to 1.34 Å and 1 C at 1.39 to 1.40 Å (N–C–C 122°)", "C5": "3 C (2 at 1.40 and 1 at 1.42 Å)", "C6": "1 N at 1.16 Å and 1 C at 1.42 Å (N–C–C 177°)", "N1": "2 C at 1.33 and 1.34 Å (119° apart) and 1 Cu at 2.00 Å", "N2": "1 C at 1.16 Å", "H1, H2, H3 and H4": "1 C at 1.08 Å", "Cl": "2 Cu at 2.29 and 2.84 Å (90° apart)"}, "shortest_distances_of_other_pairs_Å": {"Cu–C": 2.89, "Cu–Cu": 3.66}, "lowest_mixture_of_other_formulas": [{"formula": "NH4Cl", "space_group": "P-43m", "share_of_atoms": 0.444, "formation_energy_eV_per_atom": -0.706, "structure_is_from": "the Materials Project"}, {"formula": "C", "share_of_atoms": 0.444}, {"formula": "N2", "space_group": "P4_2/mnm", "share_of_atoms": 0.074, "formation_energy_eV_per_atom": -0.047, "structure_is_from": "the Materials Project"}, {"formula": "Cu", "share_of_atoms": 0.037}], "energy_above_that_mixture_meV_per_atom": 309}, "measured": ["Measured at 298 K: a = 3.756 Å, b = 13.465 Å, c = 13.044 Å and β = 97.35° (Heine et al., CrystEngComm, 2019; COD 7232982). The relaxed volume is 5.8% smaller. In the measured cell, the relaxed fractional coordinates put every atom within 0.20 Å of its measured place."], "notes_on_the_results": {"notes": ["DFT reaches this structure both by itself and after a learned potential has taken the relaxation's first steps. No distortion of lower symmetry was looked for, except any that an order of spins or orbitals brings, so the crystal may be unstable against one.", "Its volume ends 6% smaller than in the measured structure from which it began. The calculation leaves out thermal and zero-point expansion.", "Through its 2 N and 4 Cl, Cu shares edges with 2 Cu. That count leaves out C.", "The strongest bonds, judged by their lengths, form chains, and the shortest contact between those is H–H at 2.41 Å. Between atoms other than H it is C–N at 3.27 Å."]}, "run_times": {"relaxation_and_ground_state": ["The learned potential PET-MAD, first guess at the structure, which DFT may not use (54 atoms): 29 s on 4 vCPUs (AMD EPYC).", "r²SCAN+rVV10 single point, 11 runs: from 8 s (54 atoms, 12 k-points, light settings) to 20 s (54 atoms, 16 k-points, spin-polarised) on 16 vCPUs, summing to 2.5 min.", "r²SCAN+rVV10 relaxation, 5 runs (spin-polarised): from 18 s (54 atoms, 16 k-points, 2 steps) to 63 s (108 atoms, 32 k-points, 2 steps) on 16 vCPUs, summing to 3.5 min.", "r²SCAN+rVV10 single point with band energies, 2 runs (108 atoms, 32 k-points, spin-polarised): 77 s (bands at 20 k-points) and 2.1 min (bands at 56 k-points) on 16 vCPUs (AMD EPYC).", "Together these used 2.5 vCPU-hours."]}}